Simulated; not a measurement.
{"pair": "Na–Pt", "atomic_numbers": [11, 78], "series": ["Short-range repulsion between Na and another atom", "Short-range repulsion between Pt and another atom"], "about": "The energy of two neutral atoms as they're pushed together, over that of the separate atoms in the same method. It sets how an ion scatters and slows in plasma etching, sputtering and implantation. Each value is that of the lowest electronic state found with the nuclei at rest. A real collision can be too fast to stay in that state, and can eject electrons, and in a solid the neighbours change the last few eV.", "method": "All-electron calculations in PySCF, spin-unrestricted, with scalar relativity (spin-free X2C), Gaussian nuclei, density fitting and no spin–orbit coupling. The basis is Dyall's uncontracted all-electron triple-zeta one, to which we added even-tempered diffuse functions, and d and f functions in its gaps. It has no counterpoise correction. Of the functionals, r²SCAN is the main one, and only ωB97M-V has a term for dispersion.", "search": "At each distance r²SCAN searched the spins and the numbers of filled σ, π, δ and φ orbitals, in the like double-zeta basis, with real orbitals and the symmetry C2v. It moved one electron at a time, tried the neighbouring distances' configurations and orbitals, and tried opposite spins on the two atoms. The other methods ranked up to twelve of its configurations within 2 eV of its lowest, in that basis. Its own lowest few and each of theirs were then run in the triple-zeta basis, where each method gives its lowest. They all start from r²SCAN's orbitals, so they can miss a state that it puts higher or lacks, as where Hartree–Fock would part the two spins further, or slide into another of the same symmetry. No solution's stability was tested, so one may be a saddle point, and too high. For each free atom, up to eight within 2 eV were run in every method. A d-block atom was also run from every high-spin filling of its s and d orbitals, and of their hybrids. Under about 100 eV, Hartree–Fock then made a like search of its own for the pair, and gives the lower of its two results. MP2 and CCSD(T) weren't run on that search's states.", "correlated_methods": "CCSD(T) is unrestricted MP2 in the triple-zeta basis, plus the difference between CCSD(T) and MP2 in the double-zeta one, without its highest empty orbitals. For the pair it's the lowest over the configurations that are lowest in r²SCAN, ωB97M-V or MP2. A run with an amplitude over 0.6 has broken down, and isn't counted, for the pair or for an atom. CCSD(T) also needs the same Hartree–Fock determinant in both bases. So under 100 eV it isn't given where a jump in the difference between their MP2 correlation energies suggests otherwise, as at about 0.2% of points. MP2 and CCSD(T) correlate the outer 17 of the 89 electrons, and are given only at distances where a gap still lies between those and the rest. In MP2 tests of four heavy pairs that freeze shallow shells, that raised the repulsion by up to 4% at 20 to 110 eV, and by up to 16% at a few eV.", "formulas": "ZBL, Kr–C and Molière aren't calculations of this pair. They're the general screened Coulomb formulas that simulators of sputtering and implantation use, with the last two on Firsov's screening length, as in SDTrimSP's manual (Mutzke et al., report IPP 2019-02).", "numerical_checks": "A sample of 89 pairs was searched again, about twice as widely. Atoms with open d shells are the hardest to search, and there is one such atom in 39 of those pairs, and two in 14. Of the sample's 1845 distances, the second search was over 0.05 eV lower at 5 (at worst by 0.08 eV, for Mg–La at 2.2 Å, or 4% of its energy of 2.11 eV), and the first at 4 (at worst by 0.12 eV, for Br–Zr at 2 Å, or 7.1% of its energy of -1.67 eV). At 24 test geometries of 12 pairs, a much finer grid, exact integrals on the same density, and dropping fewer nearly dependent functions each moved r²SCAN's repulsion by at most 0.004 eV, and at most 0.7%.", "lab_check": "This sort of pair hasn't been checked against measurements, which we have only for pairs of noble gases. Pairs of noble gases missed our check against 26 curves of 14 pairs, which were fitted to the scattering of fast beams between 1954 and 1974, and mostly come from one review (Leonas, Sov. Phys. Usp. 15, 266 (1973)). At the middles of those curves, from 0.4 to 78 eV, r²SCAN's closest approach is off by a mean 5.4% (the mark was 5%, the signed mean is +3.7% and the worst 13%), CCSD(T)'s by 5.4% and the ZBL formula's by 9.7%. In its changes between pairs, of a mean 0.61 Å, r²SCAN is off by 21% (the mark was a third), with the right sign in 219 of the 222 over 0.1 Å.", "doubts": ["All the methods lack spin–orbit coupling, which is strong in Pt. In rough tests of six pairs with W, Pt, Pb or Bi (smeared r²SCAN without spin, in the double-zeta basis), it raised the repulsion by 8 to 48% at 2 to 5 eV, and moved it by up to 5% near 35 eV, and by at most 0.6% over 200 eV. So the last few eV are probably too low, and the free atom's spin needn't be the real one's.", "Some of these results are doubtful; see the notes after them."], "free_atoms_in_r²SCAN": {"Na": {"spin": 1, "highest_filled_level_eV": -3.11}, "Pt": {"spin": 2, "highest_filled_level_eV": -5.54}}, "energies_eV": [{"distance_Å": 0.25, "r²SCAN": 8170.2, "LDA": 8157.7, "PBE0": 8168.2, "ωB97M-V": 8171.0, "Hartree–Fock": 8174.7, "ZBL": 8850.7, "Kr–C": 8270.3, "Molière": 8344.5}, {"distance_Å": 0.3, "r²SCAN": 5218.6, "LDA": 5208.8, "PBE0": 5216.9, "ωB97M-V": 5219.0, "Hartree–Fock": 5220.6, "ZBL": 5729.1, "Kr–C": 5352.5, "Molière": 5613.2}, {"distance_Å": 0.35, "r²SCAN": 3501.5, "LDA": 3492.9, "PBE0": 3500.2, "ωB97M-V": 3501.9, "Hartree–Fock": 3503.8, "ZBL": 3871.6, "Kr–C": 3609.2, "Molière": 3949.9}, {"distance_Å": 0.4, "r²SCAN": 2445.0, "LDA": 2437.0, "PBE0": 2444.0, "ωB97M-V": 2445.4, "Hartree–Fock": 2448.1, "ZBL": 2705.9, "Kr–C": 2511.5, "Molière": 2868.2}, {"distance_Å": 0.45, "r²SCAN": 1750.6, "LDA": 1743.7, "PBE0": 1749.8, "ωB97M-V": 1751.0, "Hartree–Fock": 1753.5, "ZBL": 1942.9, "Kr–C": 1792.5, "Molière": 2130.0}, {"distance_Å": 0.5, "r²SCAN": 1272.4, "LDA": 1266.4, "PBE0": 1271.7, "ωB97M-V": 1272.8, "Hartree–Fock": 1274.8, "MP2": 1274.4, "CCSD(T)": 1274.3, "ZBL": 1426.3, "Kr–C": 1306.5, "Molière": 1608.3}, {"distance_Å": 0.6, "r²SCAN": 702.2, "LDA": 697.5, "PBE0": 701.7, "ωB97M-V": 702.5, "Hartree–Fock": 704.2, "MP2": 703.8, "CCSD(T)": 703.6, "ZBL": 809.5, "Kr–C": 730.2, "Molière": 949.6}, {"distance_Å": 0.7, "r²SCAN": 411.4, "LDA": 407.8, "PBE0": 411.3, "ωB97M-V": 412.0, "Hartree–Fock": 412.6, "MP2": 413.0, "CCSD(T)": 413.1, "ZBL": 484.1, "Kr–C": 430.1, "Molière": 578.9}, {"distance_Å": 0.8, "r²SCAN": 252.1, "LDA": 248.5, "PBE0": 252.0, "ωB97M-V": 252.5, "Hartree–Fock": 254.6, "MP2": 254.5, "CCSD(T)": 254.3, "ZBL": 301.0, "Kr–C": 263.4, "Molière": 360.8}, {"distance_Å": 0.9, "r²SCAN": 157.4, "LDA": 154.4, "PBE0": 157.3, "ωB97M-V": 157.8, "Hartree–Fock": 160.4, "MP2": 158.8, "CCSD(T)": 159.2, "ZBL": 192.8, "Kr–C": 166.1, "Molière": 228.6}, {"distance_Å": 1.0, "r²SCAN": 98.82, "LDA": 96.26, "PBE0": 98.86, "ωB97M-V": 99.41, "Hartree–Fock": 101.7, "MP2": 99.78, "CCSD(T)": 100.2, "ZBL": 126.6, "Kr–C": 107.0, "Molière": 146.7}, {"distance_Å": 1.1, "r²SCAN": 62.29, "LDA": 60.14, "PBE0": 62.41, "ωB97M-V": 62.9, "Hartree–Fock": 64.84, "MP2": 62.93, "CCSD(T)": 63.28, "ZBL": 84.93, "Kr–C": 70.11, "Molière": 95.05}, {"distance_Å": 1.2, "r²SCAN": 39.32, "LDA": 37.43, "PBE0": 39.59, "ωB97M-V": 39.99, "Hartree–Fock": 41.84, "MP2": 39.87, "CCSD(T)": 40.18, "ZBL": 58.03, "Kr–C": 46.53, "Molière": 62.11}, {"distance_Å": 1.3, "r²SCAN": 24.49, "LDA": 22.94, "PBE0": 24.82, "ωB97M-V": 25.07, "Hartree–Fock": 27.06, "MP2": 24.77, "CCSD(T)": 25.01, "ZBL": 40.33, "Kr–C": 31.19, "Molière": 40.87}, {"distance_Å": 1.4, "r²SCAN": 15.1, "LDA": 13.82, "PBE0": 15.47, "ωB97M-V": 15.65, "Hartree–Fock": 17.56, "MP2": 15.26, "CCSD(T)": 15.45, "ZBL": 28.46, "Kr–C": 21.08, "Molière": 27.06}, {"distance_Å": 1.5, "r²SCAN": 9.155, "LDA": 8.076, "PBE0": 9.554, "ωB97M-V": 9.687, "Hartree–Fock": 11.52, "MP2": 9.271, "CCSD(T)": 9.422, "ZBL": 20.37, "Kr–C": 14.34, "Molière": 18.0}, {"distance_Å": 1.6, "r²SCAN": 5.357, "LDA": 4.427, "PBE0": 5.767, "ωB97M-V": 5.866, "Hartree–Fock": 7.648, "MP2": 5.475, "CCSD(T)": 5.577, "ZBL": 14.77, "Kr–C": 9.805, "Molière": 12.03}, {"distance_Å": 1.8, "r²SCAN": 1.277, "LDA": 0.564, "PBE0": 1.681, "ωB97M-V": 1.743, "Hartree–Fock": 3.388, "MP2": 1.414, "CCSD(T)": 1.443, "ZBL": 8.042, "Kr–C": 4.645, "Molière": 5.436}, {"distance_Å": 2.0, "r²SCAN": -0.732, "LDA": -1.366, "PBE0": -0.42, "ωB97M-V": -0.409, "Hartree–Fock": 1.142, "MP2": -0.712, "CCSD(T)": -0.672, "ZBL": 4.553, "Kr–C": 2.231, "Molière": 2.487}, {"distance_Å": 2.2, "r²SCAN": -1.902, "LDA": -2.441, "PBE0": -1.598, "ωB97M-V": -1.594, "Hartree–Fock": -0.099, "MP2": -1.88, "CCSD(T)": -1.857, "ZBL": 2.661, "Kr–C": 1.083, "Molière": 1.149}], "closest_approach": {"about": "The turning point of a head-on collision with that energy in the centre-of-mass frame, by interpolating each method's energies.", "values": [{"energy_eV": 1, "distance_Å": {"r²SCAN": 1.821, "LDA": 1.769, "PBE0": 1.852, "ωB97M-V": 1.856, "Hartree–Fock": 2.015, "MP2": 1.83, "CCSD(T)": 1.833, "ZBL": 2.589, "Kr–C": 2.222, "Molière": 2.236}, "formulas'_errors_in_%_of_r²SCAN's_distance": {"ZBL": 42.2, "Kr–C": 22.0, "Molière": 22.8}, "of_the_methods_but_Hartree–Fock": {"spread_in_%_of_r²SCAN's_distance": 4.8, "against_ZBL": "all stop the atoms closer together"}}, {"energy_eV": 3, "distance_Å": {"r²SCAN": 1.696, "LDA": 1.657, "PBE0": 1.718, "ωB97M-V": 1.723, "Hartree–Fock": 1.827, "MP2": 1.704, "CCSD(T)": 1.707, "ZBL": 2.154, "Kr–C": 1.919, "Molière": 1.952}, "formulas'_errors_in_%_of_r²SCAN's_distance": {"ZBL": 27.0, "Kr–C": 13.1, "Molière": 15.1}, "of_the_methods_but_Hartree–Fock": {"spread_in_%_of_r²SCAN's_distance": 3.9, "against_ZBL": "all stop the atoms closer together"}}, {"energy_eV": 10, "distance_Å": {"r²SCAN": 1.483, "LDA": 1.461, "PBE0": 1.491, "ωB97M-V": 1.493, "Hartree–Fock": 1.534, "MP2": 1.485, "CCSD(T)": 1.488, "ZBL": 1.727, "Kr–C": 1.595, "Molière": 1.646}, "formulas'_errors_in_%_of_r²SCAN's_distance": {"ZBL": 16.5, "Kr–C": 7.6, "Molière": 11.0}, "of_the_methods_but_Hartree–Fock": {"spread_in_%_of_r²SCAN's_distance": 2.2, "against_ZBL": "all stop the atoms closer together"}}, {"energy_eV": 30, "distance_Å": {"r²SCAN": 1.257, "LDA": 1.246, "PBE0": 1.26, "ωB97M-V": 1.262, "Hartree–Fock": 1.276, "MP2": 1.26, "CCSD(T)": 1.262, "ZBL": 1.385, "Kr–C": 1.31, "Molière": 1.375}, "formulas'_errors_in_%_of_r²SCAN's_distance": {"ZBL": 10.1, "Kr–C": 4.2, "Molière": 9.3}, "of_the_methods_but_Hartree–Fock": {"spread_in_%_of_r²SCAN's_distance": 1.3, "against_ZBL": "all stop the atoms closer together"}}, {"energy_eV": 100, "distance_Å": {"r²SCAN": 0.997, "LDA": 0.992, "PBE0": 0.998, "ωB97M-V": 0.999, "Hartree–Fock": 1.004, "MP2": 1.0, "CCSD(T)": 1.0, "ZBL": 1.059, "Kr–C": 1.016, "Molière": 1.088}, "formulas'_errors_in_%_of_r²SCAN's_distance": {"ZBL": 6.1, "Kr–C": 1.8, "Molière": 9.1}, "of_the_methods_but_Hartree–Fock": {"spread_in_%_of_r²SCAN's_distance": 0.9, "against_ZBL": "all stop the atoms closer together"}}, {"energy_eV": 300, "distance_Å": {"r²SCAN": 0.764, "LDA": 0.761, "PBE0": 0.764, "ωB97M-V": 0.764, "Hartree–Fock": 0.765, "MP2": 0.765, "CCSD(T)": 0.765, "ZBL": 0.801, "Kr–C": 0.773, "Molière": 0.84}, "formulas'_errors_in_%_of_r²SCAN's_distance": {"ZBL": 4.8, "Kr–C": 1.2, "Molière": 10.0}, "of_the_methods_but_Hartree–Fock": {"spread_in_%_of_r²SCAN's_distance": 0.5, "against_ZBL": "all stop the atoms closer together"}}, {"energy_eV": 1000, "distance_Å": {"r²SCAN": 0.539, "LDA": 0.538, "PBE0": 0.539, "ωB97M-V": 0.539, "Hartree–Fock": 0.54, "MP2": 0.539, "CCSD(T)": 0.539, "ZBL": 0.561, "Kr–C": 0.545, "Molière": 0.59}, "formulas'_errors_in_%_of_r²SCAN's_distance": {"ZBL": 4.1, "Kr–C": 1.0, "Molière": 9.4}, "of_the_methods_but_Hartree–Fock": {"spread_in_%_of_r²SCAN's_distance": 0.2, "against_ZBL": "all stop the atoms closer together"}}, {"energy_eV": 3000, "distance_Å": {"r²SCAN": 0.371, "LDA": 0.3706, "PBE0": 0.3709, "ωB97M-V": 0.371, "Hartree–Fock": 0.3711, "ZBL": 0.3852, "Kr–C": 0.375, "Molière": 0.3927}, "formulas'_errors_in_%_of_r²SCAN's_distance": {"ZBL": 3.8, "Kr–C": 1.1, "Molière": 5.9}, "of_the_methods_but_Hartree–Fock": {"spread_in_%_of_r²SCAN's_distance": 0.1, "against_ZBL": "all stop the atoms closer together"}}]}, "momentum_transfer_cross_section": {"about": "The classical scattering integral of 1 − cos θ over the impact area, at that energy in the centre-of-mass frame, by our own quadrature. A calculated curve counts only where it's positive, so the pair's attraction is left out. The nuclear stopping is the energy that the moving atom loses to one at rest, integrated over the impact area, and so is that area times half its loss in a head-on collision. It's for the elements' mean masses, and leaves out electronic stopping.", "values": [{"energy_eV": 100, "area_Å²": {"r²SCAN": 3.64, "LDA": 3.6, "PBE0": 3.64, "ωB97M-V": 3.65, "Hartree–Fock": 3.68, "MP2": 3.66, "CCSD(T)": 3.66, "ZBL": 4.15, "Kr–C": 3.8, "Molière": 4.3}, "formulas'_errors_in_%_of_r²SCAN's_area": {"ZBL": 13.9, "Kr–C": 4.4, "Molière": 18.1}, "nuclear_stopping": {"Na on Pt": {"energy_in_the_laboratory_eV": 112, "eV_Å²": {"r²SCAN": 76.8, "ZBL": 87.5}}, "Pt on Na": {"energy_in_the_laboratory_eV": 949, "eV_Å²": {"r²SCAN": 651.0, "ZBL": 742.0}}}}, {"energy_eV": 300, "area_Å²": {"r²SCAN": 2.23, "LDA": 2.21, "PBE0": 2.22, "ωB97M-V": 2.23, "Hartree–Fock": 2.24, "MP2": 2.24, "CCSD(T)": 2.24, "ZBL": 2.44, "Kr–C": 2.27, "Molière": 2.66}, "formulas'_errors_in_%_of_r²SCAN's_area": {"ZBL": 9.8, "Kr–C": 2.1, "Molière": 19.5}, "nuclear_stopping": {"Na on Pt": {"energy_in_the_laboratory_eV": 335, "eV_Å²": {"r²SCAN": 141.0, "ZBL": 155.0}}, "Pt on Na": {"energy_in_the_laboratory_eV": 2846, "eV_Å²": {"r²SCAN": 1200.0, "ZBL": 1310.0}}}}, {"energy_eV": 1000, "area_Å²": {"r²SCAN": 1.15, "LDA": 1.15, "PBE0": 1.15, "ωB97M-V": 1.15, "Hartree–Fock": 1.15, "MP2": 1.15, "CCSD(T)": 1.15, "ZBL": 1.25, "Kr–C": 1.18, "Molière": 1.39}, "formulas'_errors_in_%_of_r²SCAN's_area": {"ZBL": 8.8, "Kr–C": 2.1, "Molière": 21.0}, "nuclear_stopping": {"Na on Pt": {"energy_in_the_laboratory_eV": 1118, "eV_Å²": {"r²SCAN": 243.0, "ZBL": 264.0}}, "Pt on Na": {"energy_in_the_laboratory_eV": 9486, "eV_Å²": {"r²SCAN": 2060.0, "ZBL": 2240.0}}}}, {"energy_eV": 3000, "area_Å²": {"r²SCAN": 0.575, "LDA": 0.574, "PBE0": 0.575, "ωB97M-V": 0.575, "Hartree–Fock": 0.575, "ZBL": 0.619, "Kr–C": 0.585, "Molière": 0.667}, "formulas'_errors_in_%_of_r²SCAN's_area": {"ZBL": 7.6, "Kr–C": 1.7, "Molière": 16.0}, "nuclear_stopping": {"Na on Pt": {"energy_in_the_laboratory_eV": 3354, "eV_Å²": {"r²SCAN": 364.0, "ZBL": 391.0}}, "Pt on Na": {"energy_in_the_laboratory_eV": 28457, "eV_Å²": {"r²SCAN": 3090.0, "ZBL": 3320.0}}}}]}, "electronic_states": {"about": "In r²SCAN. The screening is the energy as a share of the bare nuclei's repulsion. The spin is the excess of electrons with one spin over those with the other, or 2S. Where S² is well over S(S + 1), the determinant mixes several spin states, and its spin needn't be the true ground state's. Other methods' spins are given where their lowest configuration's differs. A dipole is positive if the second atom's end is. The next configuration's energy is over the lowest's, and is given only where one that was run lies within 1 eV. It has to differ in its numbers of σ, π, δ or φ electrons, or of doubly filled orbitals.", "values": [{"distance_Å": 0.25, "screening": 0.165, "electrons": "33 σ, 36 π, 16 δ, 4 φ", "spin": 1, "S²": 0.75, "highest_filled_level_eV": -3.38, "dipole_D": 0.13, "starts_tried": 5}, {"distance_Å": 0.3, "screening": 0.127, "electrons": "33 σ, 36 π, 16 δ, 4 φ", "spin": 1, "S²": 0.75, "highest_filled_level_eV": -2.14, "dipole_D": -1.17, "next_configuration_eV": 0.3, "starts_tried": 6}, {"distance_Å": 0.35, "screening": 0.0992, "electrons": "32 σ, 37 π, 16 δ, 4 φ", "spin": 1, "S²": 0.76, "highest_filled_level_eV": -2.75, "dipole_D": -1.19, "next_configuration_eV": 0.79, "starts_tried": 6}, {"distance_Å": 0.4, "screening": 0.0792, "electrons": "33 σ, 36 π, 16 δ, 4 φ", "spin": 1, "S²": 0.76, "highest_filled_level_eV": -3.1, "dipole_D": 2.34, "next_configuration_eV": 0.2, "starts_tried": 6}, {"distance_Å": 0.45, "screening": 0.0638, "electrons": "33 σ, 36 π, 16 δ, 4 φ", "spin": 1, "S²": 0.76, "highest_filled_level_eV": -4.5, "dipole_D": 2.5, "starts_tried": 7}, {"distance_Å": 0.5, "screening": 0.0515, "electrons": "33 σ, 36 π, 16 δ, 4 φ", "spin": 1, "S²": 0.76, "highest_filled_level_eV": -4.94, "dipole_D": 3.17, "starts_tried": 10}, {"distance_Å": 0.6, "screening": 0.0341, "electrons": "32 σ, 37 π, 16 δ, 4 φ", "spin": 1, "S²": 0.76, "highest_filled_level_eV": -5.39, "dipole_D": 0.69, "next_configuration_eV": 0.61, "starts_tried": 15}, {"distance_Å": 0.7, "screening": 0.0233, "electrons": "33 σ, 36 π, 16 δ, 4 φ", "spin": 5, "S²": 8.75, "highest_filled_level_eV": -4.93, "dipole_D": 1.25, "spin_in_other_methods": {"LDA": 3, "ωB97M-V": 3}, "next_configuration_eV": 0.11, "starts_tried": 18}, {"distance_Å": 0.8, "screening": 0.0163, "electrons": "32 σ, 37 π, 16 δ, 4 φ", "spin": 1, "S²": 1.14, "highest_filled_level_eV": -4.29, "dipole_D": -2.56, "next_configuration_eV": 0.39, "starts_tried": 15}, {"distance_Å": 0.9, "screening": 0.0115, "electrons": "32 σ, 37 π, 16 δ, 4 φ", "spin": 1, "S²": 0.76, "highest_filled_level_eV": -3.27, "dipole_D": -2.53, "next_configuration_eV": 0.07, "starts_tried": 14}, {"distance_Å": 1.0, "screening": 0.008, "electrons": "33 σ, 36 π, 16 δ, 4 φ", "spin": 1, "S²": 0.75, "highest_filled_level_eV": -2.93, "dipole_D": 2.44, "next_configuration_eV": 0.13, "starts_tried": 6}, {"distance_Å": 1.1, "screening": 0.00555, "electrons": "33 σ, 36 π, 16 δ, 4 φ", "spin": 1, "S²": 0.75, "highest_filled_level_eV": -2.82, "dipole_D": 2.09, "next_configuration_eV": 0.25, "starts_tried": 6}, {"distance_Å": 1.2, "screening": 0.00382, "electrons": "33 σ, 36 π, 16 δ, 4 φ", "spin": 1, "S²": 0.75, "highest_filled_level_eV": -2.76, "dipole_D": -1.7, "next_configuration_eV": 0.66, "starts_tried": 6}, {"distance_Å": 1.3, "screening": 0.00258, "electrons": "33 σ, 36 π, 16 δ, 4 φ", "spin": 1, "S²": 0.75, "highest_filled_level_eV": -3.06, "dipole_D": -4.63, "starts_tried": 7}, {"distance_Å": 1.4, "screening": 0.00171, "electrons": "33 σ, 36 π, 16 δ, 4 φ", "spin": 1, "S²": 0.75, "highest_filled_level_eV": -3.62, "dipole_D": -5.19, "starts_tried": 11}, {"distance_Å": 1.5, "screening": 0.00111, "electrons": "33 σ, 36 π, 16 δ, 4 φ", "spin": 1, "S²": 0.75, "highest_filled_level_eV": -4.25, "dipole_D": -5.13, "starts_tried": 13}, {"distance_Å": 1.6, "screening": 0.000694, "electrons": "33 σ, 36 π, 16 δ, 4 φ", "spin": 1, "S²": 0.75, "highest_filled_level_eV": -4.76, "dipole_D": -5.07, "starts_tried": 12}, {"distance_Å": 1.8, "screening": 0.000186, "electrons": "33 σ, 36 π, 16 δ, 4 φ", "spin": 1, "S²": 0.75, "highest_filled_level_eV": -4.59, "dipole_D": -5.15, "next_configuration_eV": 0.52, "starts_tried": 16}, {"distance_Å": 2.0, "screening": -0.000118, "electrons": "34 σ, 36 π, 15 δ, 4 φ", "spin": 1, "S²": 0.76, "highest_filled_level_eV": -4.61, "dipole_D": -5.44, "next_configuration_eV": 0.12, "starts_tried": 17}, {"distance_Å": 2.2, "screening": -0.000339, "electrons": "34 σ, 36 π, 15 δ, 4 φ", "spin": 1, "S²": 0.76, "highest_filled_level_eV": -4.39, "dipole_D": -5.92, "next_configuration_eV": 0.25, "starts_tried": 18}]}, "convergence_with_the_basis": [{"distance_Å": 0.35, "r²SCAN_eV": {"double_zeta": 3532.4, "triple_zeta": 3501.5, "quadruple_zeta": 3497.8}, "triple_over_quadruple_in_%": 0.1}, {"distance_Å": 0.8, "r²SCAN_eV": {"double_zeta": 255.5, "triple_zeta": 252.1, "quadruple_zeta": 251.5}, "triple_over_quadruple_in_%": 0.2}, {"distance_Å": 1.3, "r²SCAN_eV": {"double_zeta": 24.78, "triple_zeta": 24.49, "quadruple_zeta": 24.45}, "triple_over_quadruple_in_%": 0.2}, {"distance_Å": 1.6, "r²SCAN_eV": {"double_zeta": 5.475, "triple_zeta": 5.357, "quadruple_zeta": 5.346}, "triple_over_quadruple_in_%": 0.2}], "against_VASP": {"about": "How close VASP's PAW files can come. These are other runs than those above: r²SCAN without spin and with Fermi smearing of 0.3 eV, for the pair and its atoms, so that both codes treat spin and occupations alike. The values are free energies. VASP had its PBE-made files, a cubic box of 11 Å and the stated cutoff. Its error is against PySCF with all electrons, and includes those of its frozen cores, its overlapping spheres, its cutoff and its box, and that of PySCF's basis. The box's reached 3.5% in tests with Cs, at 3 eV. VASP's error is given as a percentage only where the all-electron repulsion is over 3 eV. A null is a run that didn't converge or finish, as VASP's may not where its spheres overlap far.", "values": [{"distance_Å": 0.9, "all_electrons_eV": 157.3, "VASP_eV": {"Na and Pt at 400 eV": 0.467, "Na_pv and Pt_pv at 400 eV": 113.8, "Na_sv_GW and Pt_sv_GW at 900 eV": 205.1}, "error_in_%": {"Na and Pt at 400 eV": -99.7, "Na_pv and Pt_pv at 400 eV": -27.7, "Na_sv_GW and Pt_sv_GW at 900 eV": 30.4}}, {"distance_Å": 1.0, "all_electrons_eV": 98.83, "VASP_eV": {"Na and Pt at 400 eV": 1.952, "Na_pv and Pt_pv at 400 eV": 68.52, "Na_sv_GW and Pt_sv_GW at 900 eV": 121.6}, "error_in_%": {"Na and Pt at 400 eV": -98.0, "Na_pv and Pt_pv at 400 eV": -30.7, "Na_sv_GW and Pt_sv_GW at 900 eV": 23.0}}, {"distance_Å": 1.1, "all_electrons_eV": 62.32, "VASP_eV": {"Na and Pt at 400 eV": 4.087, "Na_pv and Pt_pv at 400 eV": 43.38, "Na_sv_GW and Pt_sv_GW at 900 eV": 72.3}, "error_in_%": {"Na and Pt at 400 eV": -93.4, "Na_pv and Pt_pv at 400 eV": -30.4, "Na_sv_GW and Pt_sv_GW at 900 eV": 16.0}}, {"distance_Å": 1.2, "all_electrons_eV": 39.36, "VASP_eV": {"Na and Pt at 400 eV": 5.649, "Na_pv and Pt_pv at 400 eV": 29.03, "Na_sv_GW and Pt_sv_GW at 900 eV": 43.45}, "error_in_%": {"Na and Pt at 400 eV": -85.6, "Na_pv and Pt_pv at 400 eV": -26.2, "Na_sv_GW and Pt_sv_GW at 900 eV": 10.4}}, {"distance_Å": 1.3, "all_electrons_eV": 24.81, "VASP_eV": {"Na and Pt at 400 eV": 6.091, "Na_pv and Pt_pv at 400 eV": 20.17, "Na_sv_GW and Pt_sv_GW at 900 eV": 26.47}, "error_in_%": {"Na and Pt at 400 eV": -75.4, "Na_pv and Pt_pv at 400 eV": -18.7, "Na_sv_GW and Pt_sv_GW at 900 eV": 6.7}}, {"distance_Å": 1.4, "all_electrons_eV": 15.55, "VASP_eV": {"Na and Pt at 400 eV": 5.584, "Na_pv and Pt_pv at 400 eV": 14.04, "Na_sv_GW and Pt_sv_GW at 900 eV": 16.4}, "error_in_%": {"Na and Pt at 400 eV": -64.1, "Na_pv and Pt_pv at 400 eV": -9.7, "Na_sv_GW and Pt_sv_GW at 900 eV": 5.4}}, {"distance_Å": 1.5, "all_electrons_eV": 9.645, "VASP_eV": {"Na and Pt at 400 eV": 4.541, "Na_pv and Pt_pv at 400 eV": 9.439, "Na_sv_GW and Pt_sv_GW at 900 eV": 10.26}, "error_in_%": {"Na and Pt at 400 eV": -52.9, "Na_pv and Pt_pv at 400 eV": -2.1, "Na_sv_GW and Pt_sv_GW at 900 eV": 6.4}}, {"distance_Å": 1.6, "all_electrons_eV": 5.829, "VASP_eV": {"Na and Pt at 400 eV": 3.289, "Na_pv and Pt_pv at 400 eV": 5.968, "Na_sv_GW and Pt_sv_GW at 900 eV": 6.344}, "error_in_%": {"Na and Pt at 400 eV": -43.6, "Na_pv and Pt_pv at 400 eV": 2.4, "Na_sv_GW and Pt_sv_GW at 900 eV": 8.8}}, {"distance_Å": 1.8, "all_electrons_eV": 1.485, "VASP_eV": {"Na and Pt at 400 eV": 0.871, "Na_pv and Pt_pv at 400 eV": 1.551, "Na_sv_GW and Pt_sv_GW at 900 eV": 1.78}}, {"distance_Å": 2.0, "all_electrons_eV": -0.741, "VASP_eV": {"Na and Pt at 400 eV": -0.905, "Na_pv and Pt_pv at 400 eV": -0.73, "Na_sv_GW and Pt_sv_GW at 900 eV": -0.576}}, {"distance_Å": 2.2, "all_electrons_eV": -1.859, "VASP_eV": {"Na and Pt at 400 eV": -1.91, "Na_pv and Pt_pv at 400 eV": -1.86, "Na_sv_GW and Pt_sv_GW at 900 eV": -1.756}}]}, "notes_on_the_results": {"doubts": ["At 0.8 Å a coupled-cluster amplitude is over 0.25, so one determinant describes the pair poorly, and MP2 and CCSD(T) are less sure there."]}, "run_times": ["a free atom's levels in PySCF, in r²SCAN and then Hartree–Fock, to choose its frozen core, 2 runs (1 atoms): 3 to 10 s each on 16 vCPUs (AMD EPYC).", "all-electron runs of a free atom in PySCF: a search of its configurations in r²SCAN, and then LDA, PBE0, ωB97M-V, Hartree–Fock, MP2 and CCSD(T), 2 runs (1 atoms): 10 to 421 s each on 16 vCPUs (AMD EPYC, Intel Xeon).", "all-electron runs of the pair at each distance in PySCF: a search of its configurations in r²SCAN, and then LDA, PBE0, ωB97M-V, Hartree–Fock, MP2 and CCSD(T) (2 atoms): 2,102 s on 32 vCPUs (AMD EPYC).", "a search of the pair's configurations, in all-electron Hartree–Fock in PySCF (2 atoms): 8,193 s on 16 vCPUs (AMD EPYC).", "all-electron runs of a free atom in PySCF, from each high-spin filling of its s and d orbitals: r²SCAN, LDA, PBE0, ωB97M-V, Hartree–Fock, MP2 and CCSD(T) (1 atoms): 360 s on 16 vCPUs (AMD EPYC).", "all-electron r²SCAN single points without spin in PySCF, of the pair and its atoms (2 atoms): 162 s on 16 vCPUs (Intel Xeon)."]}